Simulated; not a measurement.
{"formula": "NbIn", "space_group": "P2_1/m", "property": "Bader charges", "method": {"name": "r²SCAN, with Bader's analysis of the density", "program": "our DFT code", "known_error": "In our tests on over 100 crystals, our DFT code's and VASP's mean charges of an element differed by 0.01 e in the median, and by about 0.3 e at most, in perchlorates, where our DFT code's match a calculation with all the electrons."}, "notes": ["A Bader charge is not an oxidation state: in a salt it's usually smaller, and in an alloy it also counts how the atoms share the space.", "Our own script averages the atoms' charges, and gives any maximum of the density on a bond between two like atoms of a non-metal or metalloid to those atoms.", "Electrons between the atoms, as in an electride, count as an atom's unless the density has a maximum there."], "caution": "The crystal's structure or ground state is in some doubt; see the notes after the results.", "values": {"mean_charges_e": {"Nb": 0.35, "In": -0.35}, "mean_basin_volumes_Å3": {"Nb": 18.4, "In": 20.9}}, "structure": {"cell": {"a": 2.983, "b": 4.879, "c": 5.409, "beta": 94.51}, "sites": [["Nb", "2e", 0.0752, 0.25, 0.3662], ["In", "2e", 0.5172, 0.25, 0.8491]], "relaxed_in": "r²SCAN", "starting_structure": "a calculated one from the Alexandria database"}, "ground_state": {"method": "r²SCAN", "program": "our DFT code", "energy_above_hull_meV_per_atom": 77, "magnetic_order": "none"}, "notes_on_the_results": {"notes": ["The remaining notes are on the crystal's structure and ground state.", "Another structure of this formula, one from Alexandria in space group I4/mmm, lies 15 meV per atom below the crystal."]}, "run_times": {"this_property": ["Our DFT code, r²SCAN single point with Bader charges (4 atoms, 2,592 k-points): 20 s on 16 vCPUs (Intel Xeon)."]}}